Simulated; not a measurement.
{"formula": "Ir4AlB3", "space_group": "Pmmm", "property": "optical response and colour of a metal", "method": {"name": "r²SCAN", "program": "dft", "known_error": "In our tests on 21 metals, its reflectance near 633 nm missed the measured one by 4 percentage points in the median, but by 19 to 28 in copper, TiN and AuAl₂, and in an earlier test by 38 in VN."}, "notes": ["The spectrum is that of independent particles, without local fields or spin–orbit coupling. The free electrons' damping isn't calculated, but taken as 0.1 eV. The transitions between bands are smeared by 0.1 eV, and their lifetimes, which would smooth peaks and dips, are left out.", "A reflectance is a flat surface's at normal incidence, and the colour is that of its mirror reflection in daylight. They and ε are means over polarisations. The film is free-standing and has that mean ε, and the sunlight is AM1.5G. The sphere is far smaller than the wavelength, and a value for a range is a mean over photon energy.", "The lowest plasmon is taken as the first energy at which ε₁ rises through zero with an ε₂ under 2, or under 5 if that zero is sharp."], "structure": {"cell": {"a": 2.793, "b": 2.833, "c": 23.148}, "sites": [["Ir", "2q", 0, 0, 0.3079], ["Ir", "2r", 0, 0.5, 0.4203], ["Ir", "2s", 0.5, 0, 0.196], ["Ir", "2t", 0.5, 0.5, 0.0811], ["Al", "1a", 0, 0, 0], ["Al", "1d", 0.5, 0, 0.5], ["B", "2q", 0, 0, 0.1227], ["B", "2r", 0, 0.5, 0.2402], ["B", "2s", 0.5, 0, 0.3767]], "relaxed_in": "r²SCAN", "starting_structure": "a calculated one from the Open Quantum Materials Database"}, "values": {"unscreened_plasma_energy_of_free_electrons_eV": 4.98, "least_unscreened_plasma_energy_over_polarisations_eV": 4.13, "polarisation_of_plasmon_and_onset": "along b", "lowest_plasmon_eV": null, "interband_onset_eV": null, "reflectance_percent": {"450 nm": 44, "550 nm": 42, "633 nm": 42, "650 nm": 42}, "permittivity_at_633_nm": {"ε1": 5.9, "ε2": 14}, "interband_ε2": {"0.5 eV": 40, "0.75 eV": 21, "1 eV": 16, "1.25 eV": 18, "1.5 eV": 15, "2 eV": 13, "3 eV": 15, "5 eV": 11}, "colour_CIELAB": {"L*": 71, "a*": 0, "b*": -2, "C*": 2}, "sunlight_absorbed_by_an_opaque_piece_percent": 49, "daylight_through_a_10_nm_film_percent": 30, "width_of_hyperbolic_range_eV": 0.0, "absorption_of_a_small_sphere_in_water_um2_per_um3": {"400 to 700 nm": 11, "700 to 1350 nm": 7.9}, "mean_interband_ε2_from_800_to_2500_nm": 20}, "ground_state": {"method": "r²SCAN", "program": "dft", "energy_above_hull_meV_per_atom": 68, "magnetic_order": "none"}, "notes_on_the_results": {"notes": ["The free electrons' plasma energy is 4.98 eV (5.1 along a, 5.6 along b and 4.1 along c). The plasmon is given for light polarised along b, where the crystal conducts best. That polarisation's ε₁ first rises through zero at 1.63 eV, but with an ε₂ of 11 that is too damped to count as a plasmon. That polarisation has no plasmon up to 24 eV.", "For light polarised along b, the ε₂ of the transitions between bands is already over 1 at 0.3 eV, the lowest energy that is looked at, so no onset is given.", "At 633 nm, by axis, ε is 7.0 + 11i along a, 4.1 + 12i along b and 6.8 + 18i along c. Depending on the polarisation, it reflects 38% along a, 40% along b and 48% along c, a contrast of 10 points.", "The absorption of a small sphere of it in water has no strong, clear peak between 0.5 and 5 eV, but rises to 38 μm² per μm³ by 5 eV. The sphere's plasmon needs ε₁ near −3.5 and a small ε₂.", "From 3.05 eV to 4.00 eV, ε₁ is negative for one polarisation and positive for another, and that is the widest of several such stretches. But to count as hyperbolic it has to be larger in size than ε₂ in both, and no such range is 0.05 eV wide. Within that stretch it comes nearest at 3.76 eV, where ε is 6.8 + 15i along a, 6.1 + 10i along b and −1.6 + 13i along c."]}, "run_times": {"this_property": ["r²SCAN single point with independent-particle optics (16 atoms, 338 k-points, 182 bands, k·p interpolation between the k-points): 6.5 min on 4 vCPUs (AMD EPYC)."]}}